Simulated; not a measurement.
{"formula": "SrLa4Te5", "space_group": "C2/m", "property": "electric field gradients and quadrupole couplings", "method": {"name": "r²SCAN+rVV10", "program": "dft", "known_error": "In our tests on 74 crystals, 83 quadrupole couplings of various elements lay typically 10% from the measured ones, and within 25% four times in five, though small ones can be far off."}, "notes": ["The gradients are for atoms at rest. Vzz is the tensor's principal value of largest size. A coupling is the size of eQVzz/h, for the isotope's tabulated quadrupole moment Q (Stone, IAEA, INDC(NDS)-0833, 2021). A site's number counts its element's sites in the structure's order.", "Spin–orbit coupling is left out, which can move the gradients at and beside Te. In our tests it moved some heavy elements' by next to nothing, and Bi's in Bi₂Se₃ by over half."], "caution": "Some of these results are doubtful; see the notes after them.", "values": {"sites": {"Sr": {"Vzz_1e21_V_per_m2": -0.24, "asymmetry": 0.97, "isotope": "87Sr", "quadrupole_coupling_size_MHz": 1.78, "highest_NQR_line_MHz": 0.273}, "La1": {"Vzz_1e21_V_per_m2": -0.21, "asymmetry": 0.21, "Vzz_axis": "towards a neighbouring Te", "isotope": "139La", "quadrupole_coupling_size_MHz": 1.06, "highest_NQR_line_MHz": 0.227}, "La2": {"Vzz_1e21_V_per_m2": 0.9, "asymmetry": 0.1, "Vzz_axis": "towards a neighbouring Te", "isotope": "139La", "quadrupole_coupling_size_MHz": 4.51, "highest_NQR_line_MHz": 0.965}, "Te1": {"Vzz_1e21_V_per_m2": -0.53, "asymmetry": 0.14}, "Te2": {"Vzz_1e21_V_per_m2": -1.18, "asymmetry": 0.21}, "Te3": {"Vzz_1e21_V_per_m2": 1.68, "asymmetry": 0.08}}}, "structure": {"cell": {"a": 15.25, "b": 4.578, "c": 11.275, "beta": 119.58}, "sites": [["Sr", "2a", 0, 0, 0], ["La", "4i", 0.1974, 0, 0.791], ["La", "4i", 0.4022, 0, 0.5968], ["Te", "2c", 0, 0, 0.5], ["Te", "4i", 0.1977, 0, 0.3012], ["Te", "4i", 0.3963, 0, 0.098]], "relaxed_in": "r²SCAN+rVV10", "starting_structure": "a guess, made by putting other elements into a known structure and scaling its cell"}, "ground_state": {"method": "r²SCAN+rVV10", "program": "dft", "energy_above_hull_meV_per_atom": 18, "magnetic_order": "none"}, "notes_on_the_results": {"notes": ["At La1, a coarser mesh of k-points changes the gradient by 10%.", "At La2, a coarser mesh of k-points changes the gradient by 7%.", "At Sr, Te1, Te2 and Te3, a coarser mesh of k-points may change the gradient by up to a quarter, or by 0.04 × 10²¹ V/m² where it is small.", "Where the asymmetry is near 1, Vzz's sign and axis say little."]}, "run_times": {"this_property": ["r²SCAN+rVV10 single point with electric field gradients, 2 runs (10 atoms): 37 s (1,152 k-points) and 46 s (675 k-points) on 16 vCPUs."]}}